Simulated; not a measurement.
{"formula": "Ba5Bi3F", "space_group": "I4/mcm", "property": "relaxed structure and formation energy", "method": {"name": "r²SCAN+rVV10", "program": "our DFT code", "known_error": "On compounds with a large volume per atom in our tests, it missed measured formation enthalpies by 0.06 eV per atom and volumes by 1.7% on average. Its competing phases and elements may have used one too. Put on one zero, their energies agreed within 0.13 meV per atom in nine of ten, but about one magnetic run in fifty ended in another state."}, "notes": ["A learned potential took the relaxation's first steps, and DFT finished it. No distortion of lower symmetry was looked for, except any that an order of spins or orbitals brings, so the crystal may be unstable against one.", "The values with spin–orbit coupling rest on a further run, with no atom moved. All the others leave it out. In our tests on six compounds, our DFT code and VASP differed by 0.01 eV per atom on average in the coupling's effect on the formation energy.", "The hull is built from a list of measured and predicted phases of these elements, in the same method. Most of those were relaxed by a learned potential and then loosely by DFT, which in a few left the potential's cell as it was.", "Without spin–orbit coupling, which lowers free atoms of Tl, Pb, Bi and Po, the cohesive energy is too high.", "A label such as Ba1 counts that element's sites, in the structure's order.", "The formation energy is relative to bcc Ba, rhombohedral Bi and F₂ molecules.", "Our list of phases has no other structure of this formula, so none was compared.", "Its two gaps alone don't show whether spin–orbit coupling has inverted the bands.", "Without spin–orbit coupling, the gap in r²SCAN+rVV10 of a compound of Pb, Bi or Po can be far wider than the real one, as it is in PbTe and Bi₂Te₃.", "With spin–orbit coupling a gap in r²SCAN+rVV10 is usually too narrow, unless the bands are inverted, so it needn't be nearer the real one than the gap without."], "structure": {"cell": {"a": 9.54, "c": 15.502}, "sites": [["Ba", "4c", 0, 0, 0], ["Ba", "16l", 0.152, 0.652, 0.1434], ["Bi", "4a", 0, 0, 0.25], ["Bi", "8h", 0.3482, 0.8482, 0], ["F", "4b", 0, 0.5, 0.25]], "relaxed_in": "r²SCAN+rVV10", "before_relaxation": {"source": "a calculated one from the Alexandria database", "space_group": "I4/mcm", "cell": {"a": 9.648, "c": 15.846}, "sites": [["Ba", "4c", 0, 0, 0], ["Ba", "16l", 0.1519, 0.6519, 0.1425], ["Bi", "4a", 0, 0, 0.25], ["Bi", "8h", 0.3487, 0.8487, 0], ["F", "4b", 0, 0.5, 0.25]]}}, "values": {"formation_energy_eV_per_atom": -1.717, "energy_above_hull_meV_per_atom": 0, "cohesive_energy_eV_per_atom": 3.9, "band_gap_eV": 0.79, "gap_is_direct": false, "least_direct_gap_eV": 0.94, "density_g_per_cm3": 6.27, "volume_Å3_per_atom": 39.19, "magnetic_order": "none", "formation_energy_with_spin_orbit_eV_per_atom": -1.702, "band_gap_with_spin_orbit_eV": 0.36, "least_direct_gap_with_spin_orbit_eV": 0.54, "dimensions_of_bonding": 3, "is_polar": false, "nearest_neighbours_Å": {"Ba–F": 2.63, "Ba–Bi": 3.46}, "neighbours": {"Ba1": "6 Bi (4 at 3.62 and 2 at 3.88 Å) and 8 Ba at 4.25 Å", "Ba2": "1 F at 2.63 Å, 5 Bi (1 at 3.46, 2 at 3.65 and 2 at 3.98 Å) and 4 Ba (1 at 4.10, 1 at 4.23 and 2 at 4.25 Å)", "Bi1": "10 Ba (2 at 3.88 and 8 at 3.98 Å)", "Bi2": "8 Ba (2 at 3.46, 2 at 3.62 and 4 at 3.65 Å)", "F": "4 Ba at 2.63 Å [FBa₄ tetrahedron, angles 102 to 113°]"}, "lowest_mixture_of_other_formulas": [{"formula": "Ba3Bi2", "space_group": "I-42d", "share_of_atoms": 0.833, "formation_energy_eV_per_atom": -1.177, "structure_is_by_analogy": true}, {"formula": "BaF2", "space_group": "Fm-3m", "share_of_atoms": 0.167, "formation_energy_eV_per_atom": -4.222, "structure_is_from": "the Materials Project"}], "energy_above_that_mixture_meV_per_atom": -32}, "notes_on_the_results": {"notes": ["The relaxed crystal is itself among the listed phases, one from Alexandria.", "No moments survive from a start with parallel spins.", "The band gap is indirect, from Γ to the zone-boundary point k = (0, 0, 1). The least direct gap lies at the zone-boundary point k = (0, 0, 1). Here k is in the reciprocal axes of the conventional cell."]}, "run_times": {"relaxation_and_ground_state": ["The learned potential PET-MAD, first guess at the structure, which DFT may not use (18 atoms): 15 s on 4 vCPUs (AMD EPYC).", "Our DFT code, r²SCAN+rVV10 single point, 2 runs (18 atoms, 16 k-points): 17 s and 24 s (spin-polarised) on 4 vCPUs (AMD EPYC).", "Our DFT code, r²SCAN+rVV10 relaxation, 2 runs (18 atoms): 13 s (75 k-points, 2 steps) and 19 s (3×3×3 k-mesh, 6 steps) on 16 vCPUs (AMD EPYC).", "Our DFT code, r²SCAN+rVV10 single point with band energies, 2 runs (18 atoms, 32 k-points): 15 s (bands at 22 k-points) and 20 s (bands at 42 k-points) on 16 vCPUs (AMD EPYC).", "Our DFT code, r²SCAN+rVV10 single point with band energies, 2 runs (18 atoms, 32 k-points, bands at 5 k-points): 33 to 36 s each on 4 vCPUs (AMD EPYC).", "Our DFT code, r²SCAN+rVV10+SOC single point with band energies, 2 runs (18 atoms, 16 k-points): 22 s (bands at 8 k-points) and 43 s (with a search for the band edges over many further k-points) on 16 vCPUs (AMD EPYC).", "Together these used 44 vCPU-minutes."]}}